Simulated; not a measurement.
{"formula": "Cs2YbBr2F2", "space_group": "I4/mmm", "property": "relaxed structure and formation energy", "method": {"name": "r²SCAN+rVV10", "program": "our DFT code", "known_error": "On compounds with a large volume per atom in our tests, it missed measured formation enthalpies by 0.06 eV per atom and volumes by 1.7% on average. Its competing phases and elements may have used any of our builds. Put on one zero, their energies agreed within 0.13 meV per atom in nine of ten, but about one magnetic run in fifty ended in another state."}, "notes": ["A learned potential took the relaxation's first steps, and DFT finished it. No distortion of lower symmetry was looked for, except any that an order of spins or orbitals brings, so the crystal may be unstable against one.", "The values with spin–orbit coupling rest on a further run, with no atom moved. All the others leave it out. In our tests on six compounds, our DFT code and VASP differed by 0.01 eV per atom on average in the coupling's effect on the formation energy.", "The hull is built from a list of measured and predicted phases of these elements, in the same method. Most of those were relaxed by a learned potential and then loosely by DFT, which in a few left the potential's cell as it was.", "The formation energy is relative to bcc Cs, fcc Yb, solid Br₂ and F₂ molecules.", "Our list of phases has no other structure of this formula, so none was compared.", "r²SCAN binds trivalent Yb too weakly, by about 0.6 eV for each Yb atom beyond its usual error, and divalent YbCl₂ by 0.4, in our tests against measurement.", "Its two gaps alone don't show whether spin–orbit coupling has inverted the bands.", "With spin–orbit coupling a gap in r²SCAN+rVV10 is usually too narrow, unless the bands are inverted, so it needn't be nearer the real one than the gap without."], "caution": "Some of these results are doubtful; see the notes after them.", "values": {"formation_energy_eV_per_atom": -2.806, "energy_above_hull_meV_per_atom": 117, "cohesive_energy_eV_per_atom": 4.03, "band_gap_eV": 0.59, "gap_is_direct": true, "least_direct_gap_eV": 0.59, "density_g_per_cm3": 5.35, "volume_Å3_per_atom": 28.25, "magnetic_order": "none", "formation_energy_with_spin_orbit_eV_per_atom": -2.786, "band_gap_with_spin_orbit_eV": 0.09, "least_direct_gap_with_spin_orbit_eV": 0.09, "dimensions_of_bonding": 3, "is_polar": false, "nearest_neighbours_Å": {"Yb–F": 2.39, "Yb–Br": 2.89, "Cs–F": 3.21}, "neighbours": {"Cs": "4 F at 3.21 Å and 5 Br (4 at 3.47 and 1 at 3.61 Å)", "Yb": "4 F at 2.39 Å and 2 Br at 2.89 Å [YbF₄Br₂ octahedron]", "Br": "1 Yb at 2.89 Å and 5 Cs (4 at 3.47 and 1 at 3.61 Å)", "F": "2 Yb at 2.39 Å (180° apart) and 4 Cs at 3.21 Å"}, "lowest_mixture_of_other_formulas": [{"formula": "CsBr", "space_group": "Pm-3m", "share_of_atoms": 0.571, "formation_energy_eV_per_atom": -2.06, "structure_is_from": "the Materials Project"}, {"formula": "YbF2", "space_group": "Fm-3m", "share_of_atoms": 0.429, "formation_energy_eV_per_atom": -4.074, "structure_is_by_analogy": true}], "energy_above_that_mixture_meV_per_atom": 117}, "structure": {"cell": {"a": 4.787, "c": 17.264}, "sites": [["Cs", "4e", 0, 0, 0.3763], ["Yb", "2a", 0, 0, 0], ["Br", "4e", 0, 0, 0.1672], ["F", "4c", 0, 0.5, 0]], "relaxed_in": "r²SCAN+rVV10", "before_relaxation": {"source": "a calculated one from the Open Quantum Materials Database", "space_group": "I4/mmm", "cell": {"a": 4.725, "c": 17.417}, "sites": [["Cs", "4e", 0, 0, 0.3739], ["Yb", "2a", 0, 0, 0], ["Br", "4e", 0, 0, 0.1663], ["F", "4c", 0, 0.5, 0]]}}, "notes_on_the_results": {"notes": ["With a gap as narrow as this crystal's, r²SCAN+rVV10 can put the wrong valley lowest, as it does in Ge.", "Through its 2 Br and 4 F, Yb shares corners with 4 Yb (Yb–F–Yb 180°). That count leaves out Cs.", "No moments survive from a start with parallel spins.", "The band gap is direct, at Γ. r²SCAN puts ytterbium's filled 4f states too high, so the real gap may be much wider than r²SCAN's."]}, "run_times": {"relaxation_and_ground_state": ["The learned potential PET-MAD, first guess at the structure, which DFT may not use (7 atoms): 9 s on 4 vCPUs (Intel Xeon).", "Our DFT code, r²SCAN+rVV10 single point, 4 runs (7 atoms): from 7 s (64 k-points) to 11 s (75 k-points, spin-polarised) on 4 vCPUs, summing to 37 s.", "Our DFT code, r²SCAN+rVV10 relaxation (7 atoms, 100 k-points, 6 steps): 17 s on 4 vCPUs (Intel Xeon).", "Our DFT code, r²SCAN+rVV10 single point with band energies, 2 runs (7 atoms, 147 k-points): 8 s (bands at 3 k-points) and 18 s (bands at 65 k-points) on 4 vCPUs (Intel Xeon).", "Our DFT code, r²SCAN+rVV10+SOC single point with band energies (7 atoms, 64 k-points, bands at 6 k-points): 20 s on 4 vCPUs (Intel Xeon).", "Our DFT code, r²SCAN+rVV10+SOC single point with band energies (7 atoms, 64 k-points, with a search for the band edges over many further k-points): 8 s on 16 vCPUs (AMD EPYC).", "Together these used 9.4 vCPU-minutes."]}}